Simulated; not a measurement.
{"material": "amorphous Ta₀.₉La₀.₁O₂.₄ on GaN", "family": "amorphous insulators on GaN and silicon carbide", "design": {"channel": "GaN", "host": "Ta", "guest": "La", "share": 0.1, "nitrogen": 0}, "what": "one periodic stack of amorphous Ta₀.₉La₀.₁O₂.₄ and GaN(0001), with two interfaces", "formula": "Ga120La3Ta27H18N120O81", "method": "Quenched from the melt with the learned potential PET-MAD, and partly relaxed in r²SCAN with the channel's inner planes held. The barriers use this stack's line-up, HSE06 edges for the channel, and dielectric-dependent PBE0 edges for the vibrating glass. The channel is two mirrored halves, whose backs are capped with hydrogen and face each other across a gap.", "check_against_measurements": {"summary": "Barriers for holes were compared with 18 photoemission values from three groups, mostly of simple oxides on GaN. A change of insulator within one group's values was 0.63 eV off, against 1.03 eV for predicting no change, but among the metal oxides alone it was hardly better than predicting no change. Barriers for electrons failed the same check (1.6 eV off, no better than no change), and oxynitrides, the interface's own dipole and the other properties are unchecked.", "properties": {"barrier for holes": {"bar": "missed, with an error in a change of 0.63 eV, where 0.5 was allowed and predicting no change gives 1.03", "least_change_taken_as_resolved": "0.65 eV"}}, "failed": {"barrier for electrons": "an error in a change of 1.63 eV, against a bar of 0.50 and 1.60 for predicting no change"}}, "known_limit": "Against 12 measured cases on GaN and SiC, ten of this method's conduction edges were within about 0.8 eV, as often high as low. MgO's was about 3 eV too low, and that of an oxide of Al and Ti 1.5 eV too high. So a change in the barrier for electrons between insulators was no better than predicting none.", "caveats": ["By our own rule, a cell is partly crystallised if its cations' strongest Bragg peak is over half a perfect crystal's. Glassy ones have 0.15 to 0.4 of it, and some lie between.", "The hybrid's gaps of these glasses can miss those of real films by about 2 eV either way. Silica's is 9.9 eV against a measured 8.9 (Afanas'ev and Stesmans, 2000), and MgO's barriers on GaN are 2.3 eV for holes and 0.1 for electrons, against a measured 1.2 and 2.8 (Supardan and colleagues, 2019)."], "against_photoemission": "This very pair wasn't compared. In the check's Ta₂O₅ on GaN, the insulator's conduction edge over the channel's valence edge is 0.78 eV above one group's measured value, and the barrier for holes is 0.44 eV above one group's measured value. This design may miss by another amount.", "quench_ps": 13.8, "partly_crystallised": false, "strongest_bragg_peak_of_the_cations": 0.316, "barriers_ev": {"electrons": 1.462, "holes": 0.955}, "r2scan_gap_at_one_k_point_ev": 2.373, "largest_force_left_ev_angstrom": 0.609, "structure_from_learned_potential": {"lattice_angstrom": [[9.567, 5.524, 0.0], [-9.567, 5.524, 0.0], [0.0, 0.0, 47.05]], "sites_fractional": [["Ga", 0.9972, 0.4975, 0.5968], ["Ga", 0.1651, 0.8363, 0.5949], ["Ga", 0.997, 0.0012, 0.5891], ["Ga", 0.1674, 0.3388, 0.5961], ["Ga", 0.3273, 0.6694, 0.5986], ["Ga", 0.3335, 0.1715, 0.5997], ["Ga", 0.4972, 0.5031, 0.5941], ["Ga", 0.6626, 0.8294, 0.5961], ["Ga", 0.5088, 0.0046, 0.5972], ["Ga", 0.668, 0.3345, 0.5964], ["Ga", 0.8255, 0.6651, 0.5987], ["Ga", 0.8375, 0.1707, 0.5942], ["N", 0.1616, 0.6669, 0.5827], ["N", 0.3383, 0.006, 0.5848], ["N", 0.1666, 0.1685, 0.5831], ["N", 0.3305, 0.5055, 0.5824], ["N", 0.4966, 0.8318, 0.5834], ["N", 0.499, 0.334, 0.5835], ["N", 0.6664, 0.6683, 0.5817], ["N", 0.8287, 0.998, 0.5814], ["N", 0.6707, 0.1709, 0.5817], ["N", 0.8332, 0.5042, 0.5837], ["N", 0.9935, 0.8315, 0.5829], ["N", 0.0018, 0.3353, 0.5812], ["Ga", 0.1662, 0.6657, 0.5414], ["Ga", 0.3352, 0.0019, 0.5422], ["Ga", 0.1689, 0.1689, 0.5408], ["Ga", 0.3328, 0.5016, 0.5412], ["Ga", 0.4988, 0.8325, 0.5418], ["Ga", 0.5001, 0.3331, 0.5417], ["Ga", 0.6674, 0.6672, 0.5409], ["Ga", 0.831, 0.9995, 0.5399], ["Ga", 0.6669, 0.1673, 0.5408], ["Ga", 0.8336, 0.5007, 0.5419], ["Ga", 0.9984, 0.8307, 0.5406], ["Ga", 0.0005, 0.334, 0.5406], ["N", 0.0, 0.5, 0.5275], ["N", 0.1667, 0.8333, 0.5275], ["N", 0.0, 0.0, 0.5275], ["N", 0.1667, 0.3333, 0.5275], ["N", 0.3333, 0.6667, 0.5275], ["N", 0.3333, 0.1667, 0.5275], ["N", 0.5, 0.5, 0.5275], ["N", 0.6667, 0.8333, 0.5275], ["N", 0.5, 0.0, 0.5275], ["N", 0.6667, 0.3333, 0.5275], ["N", 0.8333, 0.6667, 0.5275], ["N", 0.8333, 0.1667, 0.5275], ["Ga", 0.0, 0.5, 0.4859], ["Ga", 0.1667, 0.8333, 0.4859], ["Ga", 0.0, 0.0, 0.4859], ["Ga", 0.1667, 0.3333, 0.4859], ["Ga", 0.3333, 0.6667, 0.4859], ["Ga", 0.3333, 0.1667, 0.4859], ["Ga", 0.5, 0.5, 0.4859], ["Ga", 0.6667, 0.8333, 0.4859], ["Ga", 0.5, 0.0, 0.4859], ["Ga", 0.6667, 0.3333, 0.4859], ["Ga", 0.8333, 0.6667, 0.4859], ["Ga", 0.8333, 0.1667, 0.4859], ["N", 0.1667, 0.6667, 0.4723], ["N", 0.3333, 1.0, 0.4723], ["N", 0.1667, 0.1667, 0.4723], ["N", 0.3333, 0.5, 0.4723], ["N", 0.5, 0.8333, 0.4723], ["N", 0.5, 0.3333, 0.4723], ["N", 0.6667, 0.6667, 0.4723], ["N", 0.8333, 1.0, 0.4723], ["N", 0.6667, 0.1667, 0.4723], ["N", 0.8333, 0.5, 0.4723], ["N", 0.0, 0.8333, 0.4723], ["N", 1.0, 0.3333, 0.4723], ["Ga", 0.1667, 0.6667, 0.4307], ["Ga", 0.3333, 1.0, 0.4307], ["Ga", 0.1667, 0.1667, 0.4307], ["Ga", 0.3333, 0.5, 0.4307], ["Ga", 0.5, 0.8333, 0.4307], ["Ga", 0.5, 0.3333, 0.4307], ["Ga", 0.6667, 0.6667, 0.4307], ["Ga", 0.8333, 1.0, 0.4307], ["Ga", 0.6667, 0.1667, 0.4307], ["Ga", 0.8333, 0.5, 0.4307], ["Ga", 0.0, 0.8333, 0.4307], ["Ga", 1.0, 0.3333, 0.4307], ["N", 0.0, 0.5, 0.4171], ["N", 0.1667, 0.8333, 0.4171], ["N", 0.0, 0.0, 0.4171], ["N", 0.1667, 0.3333, 0.4171], ["N", 0.3333, 0.6667, 0.4171], ["N", 0.3333, 0.1667, 0.4171], ["N", 0.5, 0.5, 0.4171], ["N", 0.6667, 0.8333, 0.4171], ["N", 0.5, 0.0, 0.4171], ["N", 0.6667, 0.3333, 0.4171], ["N", 0.8333, 0.6667, 0.4171], ["N", 0.8333, 0.1667, 0.4171], ["Ga", 0.0, 0.5, 0.3755], ["Ga", 0.1667, 0.8333, 0.3755], ["Ga", 0.0, 0.0, 0.3755], ["Ga", 0.1667, 0.3333, 0.3755], ["Ga", 0.3333, 0.6667, 0.3755], ["Ga", 0.3333, 0.1667, 0.3755], ["Ga", 0.5, 0.5, 0.3755], ["Ga", 0.6667, 0.8333, 0.3755], ["Ga", 0.5, 0.0, 0.3755], ["Ga", 0.6667, 0.3333, 0.3755], ["Ga", 0.8333, 0.6667, 0.3755], ["Ga", 0.8333, 0.1667, 0.3755], ["N", 0.1667, 0.6667, 0.3619], ["N", 0.3333, 1.0, 0.3619], ["N", 0.1667, 0.1667, 0.3619], ["N", 0.3333, 0.5, 0.3619], ["N", 0.5, 0.8333, 0.3619], ["N", 0.5, 0.3333, 0.3619], ["N", 0.6667, 0.6667, 0.3619], ["N", 0.8333, 1.0, 0.3619], ["N", 0.6667, 0.1667, 0.3619], ["N", 0.8333, 0.5, 0.3619], ["N", 0.0, 0.8333, 0.3619], ["N", 1.0, 0.3333, 0.3619], ["H", 0.3333, 1.0, 0.3403], ["H", 0.1667, 0.1667, 0.3403], ["H", 0.3333, 0.5, 0.3403], ["H", 0.5, 0.8333, 0.3403], ["H", 0.6667, 0.6667, 0.3403], ["H", 0.6667, 0.1667, 0.3403], ["H", 0.8333, 0.5, 0.3403], ["H", 0.0, 0.8333, 0.3403], ["H", 1.0, 0.3333, 0.3403], ["Ga", 0.0051, 0.5011, 1.0], ["Ga", 0.1644, 0.8303, 0.0031], ["Ga", 0.9987, 0.9965, 0.0009], ["Ga", 0.1676, 0.3283, 0.0002], ["Ga", 0.3335, 0.6645, 0.002], ["Ga", 0.3291, 0.1595, 0.9993], ["Ga", 0.502, 0.4953, 0.9994], ["Ga", 0.6644, 0.8328, 0.0008], ["Ga", 0.4925, 0.9971, 0.9993], ["Ga", 0.6704, 0.332, 0.9992], ["Ga", 0.8336, 0.6654, 0.0017], ["Ga", 0.835, 0.1699, 0.9988], ["N", 0.167, 0.6643, 0.0151], ["N", 0.3305, 0.9981, 0.0153], ["N", 0.1649, 0.1615, 0.0143], ["N", 0.3357, 0.496, 0.0131], ["N", 0.4998, 0.834, 0.0134], ["N", 0.4995, 0.3263, 0.0127], ["N", 0.6646, 0.6653, 0.0138], ["N", 0.8326, 0.0017, 0.0129], ["N", 0.6645, 0.163, 0.0125], ["N", 0.8362, 0.4992, 0.0135], ["N", 0.9968, 0.8313, 0.015], ["N", 0.0031, 0.3334, 0.0135], ["Ga", 0.1663, 0.6659, 0.0559], ["Ga", 0.3336, 0.0006, 0.0557], ["Ga", 0.1669, 0.1658, 0.0553], ["Ga", 0.3338, 0.4989, 0.055], ["Ga", 0.5002, 0.8342, 0.0551], ["Ga", 0.4998, 0.3318, 0.0545], ["Ga", 0.666, 0.6663, 0.0552], ["Ga", 0.8336, 0.001, 0.0548], ["Ga", 0.6663, 0.1661, 0.0544], ["Ga", 0.8339, 0.4997, 0.0551], ["Ga", 0.9996, 0.8335, 0.0559], ["Ga", 0.0006, 0.3333, 0.0549], ["N", 0.0, 0.5, 0.0688], ["N", 0.1667, 0.8333, 0.0688], ["N", 0.0, 0.0, 0.0688], ["N", 0.1667, 0.3333, 0.0688], ["N", 0.3333, 0.6667, 0.0688], ["N", 0.3333, 0.1667, 0.0688], ["N", 0.5, 0.5, 0.0688], ["N", 0.6667, 0.8333, 0.0688], ["N", 0.5, 0.0, 0.0688], ["N", 0.6667, 0.3333, 0.0688], ["N", 0.8333, 0.6667, 0.0688], ["N", 0.8333, 0.1667, 0.0688], ["Ga", 0.0, 0.5, 0.1104], ["Ga", 0.1667, 0.8333, 0.1104], ["Ga", 0.0, 0.0, 0.1104], ["Ga", 0.1667, 0.3333, 0.1104], ["Ga", 0.3333, 0.6667, 0.1104], ["Ga", 0.3333, 0.1667, 0.1104], ["Ga", 0.5, 0.5, 0.1104], ["Ga", 0.6667, 0.8333, 0.1104], ["Ga", 0.5, 0.0, 0.1104], ["Ga", 0.6667, 0.3333, 0.1104], ["Ga", 0.8333, 0.6667, 0.1104], ["Ga", 0.8333, 0.1667, 0.1104], ["N", 0.1667, 0.6667, 0.124], ["N", 0.3333, 1.0, 0.124], ["N", 0.1667, 0.1667, 0.124], ["N", 0.3333, 0.5, 0.124], ["N", 0.5, 0.8333, 0.124], ["N", 0.5, 0.3333, 0.124], ["N", 0.6667, 0.6667, 0.124], ["N", 0.8333, 1.0, 0.124], ["N", 0.6667, 0.1667, 0.124], ["N", 0.8333, 0.5, 0.124], ["N", 0.0, 0.8333, 0.124], ["N", 1.0, 0.3333, 0.124], ["Ga", 0.1667, 0.6667, 0.1656], ["Ga", 0.3333, 1.0, 0.1656], ["Ga", 0.1667, 0.1667, 0.1656], ["Ga", 0.3333, 0.5, 0.1656], ["Ga", 0.5, 0.8333, 0.1656], ["Ga", 0.5, 0.3333, 0.1656], ["Ga", 0.6667, 0.6667, 0.1656], ["Ga", 0.8333, 1.0, 0.1656], ["Ga", 0.6667, 0.1667, 0.1656], ["Ga", 0.8333, 0.5, 0.1656], ["Ga", 0.0, 0.8333, 0.1656], ["Ga", 1.0, 0.3333, 0.1656], ["N", 0.0, 0.5, 0.1792], ["N", 0.1667, 0.8333, 0.1792], ["N", 0.0, 0.0, 0.1792], ["N", 0.1667, 0.3333, 0.1792], ["N", 0.3333, 0.6667, 0.1792], ["N", 0.3333, 0.1667, 0.1792], ["N", 0.5, 0.5, 0.1792], ["N", 0.6667, 0.8333, 0.1792], ["N", 0.5, 0.0, 0.1792], ["N", 0.6667, 0.3333, 0.1792], ["N", 0.8333, 0.6667, 0.1792], ["N", 0.8333, 0.1667, 0.1792], ["Ga", 0.0, 0.5, 0.2208], ["Ga", 0.1667, 0.8333, 0.2208], ["Ga", 0.0, 0.0, 0.2208], ["Ga", 0.1667, 0.3333, 0.2208], ["Ga", 0.3333, 0.6667, 0.2208], ["Ga", 0.3333, 0.1667, 0.2208], ["Ga", 0.5, 0.5, 0.2208], ["Ga", 0.6667, 0.8333, 0.2208], ["Ga", 0.5, 0.0, 0.2208], ["Ga", 0.6667, 0.3333, 0.2208], ["Ga", 0.8333, 0.6667, 0.2208], ["Ga", 0.8333, 0.1667, 0.2208], ["N", 0.1667, 0.6667, 0.2344], ["N", 0.3333, 1.0, 0.2344], ["N", 0.1667, 0.1667, 0.2344], ["N", 0.3333, 0.5, 0.2344], ["N", 0.5, 0.8333, 0.2344], ["N", 0.5, 0.3333, 0.2344], ["N", 0.6667, 0.6667, 0.2344], ["N", 0.8333, 1.0, 0.2344], ["N", 0.6667, 0.1667, 0.2344], ["N", 0.8333, 0.5, 0.2344], ["N", 0.0, 0.8333, 0.2344], ["N", 1.0, 0.3333, 0.2344], ["H", 0.3333, 1.0, 0.2561], ["H", 0.1667, 0.1667, 0.2561], ["H", 0.3333, 0.5, 0.2561], ["H", 0.5, 0.8333, 0.2561], ["H", 0.6667, 0.6667, 0.2561], ["H", 0.6667, 0.1667, 0.2561], ["H", 0.8333, 0.5, 0.2561], ["H", 0.0, 0.8333, 0.2561], ["H", 1.0, 0.3333, 0.2561], ["O", 0.2384, 0.1036, 0.8139], ["O", 0.6102, 0.8386, 0.8209], ["Ta", 0.0814, 0.5942, 0.7154], ["Ta", 0.7214, 0.0083, 0.6544], ["O", 0.9748, 0.6699, 0.7327], ["Ta", 0.9244, 0.066, 0.8816], ["O", 0.2087, 0.7562, 0.9172], ["O", 0.0603, 0.0356, 0.8623], ["O", 0.6954, 0.6589, 0.7895], ["O", 0.9645, 0.7307, 0.7867], ["O", 0.18, 0.6243, 0.7521], ["Ta", 0.5474, 0.1305, 0.7652], ["O", 0.2368, 0.2753, 0.9041], ["O", 0.9869, 0.4495, 0.6344], ["O", 0.8187, 0.3999, 0.709], ["O", 0.0269, 0.5068, 0.9602], ["O", 0.0137, 0.3858, 0.7373], ["O", 0.6915, 0.8441, 0.6354], ["O", 0.7946, 0.728, 0.8498], ["Ta", 0.8366, 0.6794, 0.7563], ["O", 0.9786, 0.5891, 0.8518], ["O", 0.536, 0.4775, 0.9616], ["O", 0.8459, 0.5105, 0.9176], ["O", 0.0455, 0.4219, 0.9121], ["O", 0.7582, 0.0066, 0.8625], ["Ta", 0.1923, 0.4048, 0.8833], ["O", 0.8477, 0.2183, 0.9609], ["Ta", 0.7023, 0.8736, 0.715], ["Ta", 0.1611, 0.4532, 0.767], ["Ta", 0.6625, 0.4802, 0.9349], ["O", 0.171, 0.2903, 0.9622], ["O", 0.5586, 0.3382, 0.9083], ["O", 0.4404, 0.9893, 0.9621], ["Ta", 0.4409, 0.9345, 0.7091], ["O", 0.3207, 0.2002, 0.6376], ["O", 0.5856, 0.0228, 0.6328], ["O", 0.6915, 0.5118, 0.7454], ["Ta", 0.2787, 0.2774, 0.6699], ["Ta", 0.1366, 0.6162, 0.8339], ["O", 0.9742, 0.1346, 0.9196], ["O", 0.0868, 0.0219, 0.7555], ["O", 0.3196, 0.6572, 0.9635], ["Ta", 0.6586, 0.0326, 0.8281], ["O", 0.5413, 0.1661, 0.6877], ["Ta", 0.0189, 0.3302, 0.6589], ["Ta", 0.147, 0.1535, 0.9356], ["O", 0.621, 0.0992, 0.7285], ["O", 0.8154, 0.2178, 0.6786], ["Ta", 0.1951, 0.5973, 0.934], ["O", 0.3272, 0.4716, 0.7573], ["Ta", 0.6916, 0.3124, 0.6739], ["O", 0.1641, 0.9986, 0.9171], ["O", 0.6767, 0.3182, 0.6348], ["O", 0.3042, 0.5443, 0.9116], ["Ta", 0.2449, 0.1695, 0.8492], ["Ta", 0.6248, 0.5951, 0.661], ["Ta", 0.818, 0.2535, 0.7298], ["O", 0.825, 0.9775, 0.685], ["Ta", 0.7508, 0.7884, 0.8173], ["O", 0.8821, 0.1543, 0.6323], ["Ta", 0.9587, 0.0629, 0.7677], ["O", 0.2753, 0.7386, 0.7046], ["O", 0.3968, 0.1741, 0.866], ["O", 0.1501, 0.8236, 0.9647], ["O", 0.8086, 0.8336, 0.7435], ["O", 0.0684, 0.25, 0.7761], ["O", 0.3783, 0.9724, 0.7455], ["O", 0.4314, 0.0188, 0.907], ["O", 0.5236, 0.0397, 0.8002], ["O", 0.6783, 0.8392, 0.9605], ["O", 0.4112, 0.46, 0.6815], ["La", 0.1896, 0.9111, 0.7829], ["O", 0.8262, 0.6776, 0.9621], ["O", 0.7187, 0.3682, 0.9602], ["O", 0.1255, 0.4966, 0.8041], ["O", 0.6448, 0.7066, 0.6944], ["O", 0.0132, 0.2579, 0.87], ["O", 0.0906, 0.4675, 0.6874], ["O", 0.1735, 0.3537, 0.6349], ["O", 0.581, 0.929, 0.6848], ["O", 0.2874, 0.1209, 0.9602], ["O", 0.8064, 0.1293, 0.807], ["O", 0.3153, 0.2077, 0.7016], ["O", 0.4654, 0.2343, 0.7653], ["O", 0.7298, 0.2281, 0.9075], ["Ta", 0.2128, 0.7725, 0.6603], ["Ta", 0.283, 0.9473, 0.9391], ["O", 0.2282, 0.5675, 0.8609], ["O", 0.2293, 0.797, 0.8223], ["O", 0.7803, 0.6491, 0.6374], ["O", 0.0924, 0.2276, 0.6803], ["O", 0.9046, 0.9505, 0.8018], ["Ta", 0.5508, 0.1774, 0.8887], ["La", 0.9245, 0.706, 0.8851], ["La", 0.4627, 0.4001, 0.7299], ["O", 0.749, 0.2757, 0.7645], ["O", 0.4961, 0.537, 0.6318], ["O", 0.7093, 0.6504, 0.9158], ["O", 0.9799, 0.9761, 0.9604], ["O", 0.2735, 0.3521, 0.8507], ["Ta", 0.8658, 0.3494, 0.9338], ["O", 0.5339, 0.8389, 0.732], ["O", 0.0451, 0.6705, 0.6806], ["O", 0.8736, 0.8904, 0.9038], ["Ta", 0.8134, 0.8215, 0.9419], ["O", 0.2993, 0.7007, 0.6365], ["O", 0.6434, 0.4567, 0.6808], ["O", 0.1429, 0.8418, 0.6331], ["O", 0.845, 0.0828, 0.7378], ["O", 0.3383, 0.9454, 0.6768], ["O", 0.618, 0.1436, 0.8543]]}, "structure_after_r2scan": {"lattice_angstrom": [[9.567, 5.524, 0.0], [-9.567, 5.524, 0.0], [0.0, 0.0, 47.05]], "sites_fractional": [["Ga", 0.9935, 0.4931, 0.5978], ["Ga", 0.1706, 0.8381, 0.5952], ["Ga", 0.0003, 0.0009, 0.5899], ["Ga", 0.1694, 0.3389, 0.5954], ["Ga", 0.3299, 0.67, 0.5988], ["Ga", 0.3339, 0.1685, 0.5996], ["Ga", 0.5029, 0.5019, 0.5954], ["Ga", 0.6639, 0.8295, 0.5965], ["Ga", 0.5077, 0.0033, 0.597], ["Ga", 0.666, 0.3322, 0.5971], ["Ga", 0.8361, 0.6726, 0.5952], ["Ga", 0.8371, 0.1682, 0.5954], ["N", 0.161, 0.6638, 0.5837], ["N", 0.3412, 0.0065, 0.5836], ["N", 0.168, 0.1692, 0.5829], ["N", 0.337, 0.5067, 0.5835], ["N", 0.4986, 0.8317, 0.5832], ["N", 0.4986, 0.3325, 0.5834], ["N", 0.6681, 0.6688, 0.5815], ["N", 0.8307, 0.9967, 0.5822], ["N", 0.672, 0.1698, 0.5823], ["N", 0.8319, 0.5023, 0.5836], ["N", 0.0045, 0.8368, 0.5814], ["N", 0.0012, 0.3331, 0.5815], ["Ga", 0.1657, 0.6653, 0.5419], ["Ga", 0.3356, 0.0021, 0.5419], ["Ga", 0.1689, 0.1687, 0.5409], ["Ga", 0.3344, 0.5022, 0.5417], ["Ga", 0.4992, 0.8327, 0.5418], ["Ga", 0.4998, 0.3329, 0.5418], ["Ga", 0.6667, 0.6671, 0.5408], ["Ga", 0.8313, 0.9993, 0.5404], ["Ga", 0.6671, 0.1672, 0.5412], ["Ga", 0.8332, 0.4997, 0.5418], ["Ga", 0.0005, 0.8324, 0.54], ["Ga", 0.0001, 0.3336, 0.5408], ["N", 0.0, 0.5, 0.5275], ["N", 0.1667, 0.8333, 0.5275], ["N", 0.0, 0.0, 0.5275], ["N", 0.1667, 0.3333, 0.5275], ["N", 0.3333, 0.6667, 0.5275], ["N", 0.3333, 0.1667, 0.5275], ["N", 0.5, 0.5, 0.5275], ["N", 0.6667, 0.8333, 0.5275], ["N", 0.5, 0.0, 0.5275], ["N", 0.6667, 0.3333, 0.5275], ["N", 0.8333, 0.6667, 0.5275], ["N", 0.8333, 0.1667, 0.5275], ["Ga", 0.0, 0.5, 0.4859], ["Ga", 0.1667, 0.8333, 0.4859], ["Ga", 0.0, 0.0, 0.4859], ["Ga", 0.1667, 0.3333, 0.4859], ["Ga", 0.3333, 0.6667, 0.4859], ["Ga", 0.3333, 0.1667, 0.4859], ["Ga", 0.5, 0.5, 0.4859], ["Ga", 0.6667, 0.8333, 0.4859], ["Ga", 0.5, 0.0, 0.4859], ["Ga", 0.6667, 0.3333, 0.4859], ["Ga", 0.8333, 0.6667, 0.4859], ["Ga", 0.8333, 0.1667, 0.4859], ["N", 0.1667, 0.6667, 0.4723], ["N", 0.3333, 1.0, 0.4723], ["N", 0.1667, 0.1667, 0.4723], ["N", 0.3333, 0.5, 0.4723], ["N", 0.5, 0.8333, 0.4723], ["N", 0.5, 0.3333, 0.4723], ["N", 0.6667, 0.6667, 0.4723], ["N", 0.8333, 1.0, 0.4723], ["N", 0.6667, 0.1667, 0.4723], ["N", 0.8333, 0.5, 0.4723], ["N", 0.0, 0.8333, 0.4723], ["N", 1.0, 0.3333, 0.4723], ["Ga", 0.1667, 0.6667, 0.4307], ["Ga", 0.3333, 1.0, 0.4307], ["Ga", 0.1667, 0.1667, 0.4307], ["Ga", 0.3333, 0.5, 0.4307], ["Ga", 0.5, 0.8333, 0.4307], ["Ga", 0.5, 0.3333, 0.4307], ["Ga", 0.6667, 0.6667, 0.4307], ["Ga", 0.8333, 1.0, 0.4307], ["Ga", 0.6667, 0.1667, 0.4307], ["Ga", 0.8333, 0.5, 0.4307], ["Ga", 0.0, 0.8333, 0.4307], ["Ga", 1.0, 0.3333, 0.4307], ["N", 0.0, 0.5, 0.4171], ["N", 0.1667, 0.8333, 0.4171], ["N", 0.0, 0.0, 0.4171], ["N", 0.1667, 0.3333, 0.4171], ["N", 0.3333, 0.6667, 0.4171], ["N", 0.3333, 0.1667, 0.4171], ["N", 0.5, 0.5, 0.4171], ["N", 0.6667, 0.8333, 0.4171], ["N", 0.5, 0.0, 0.4171], ["N", 0.6667, 0.3333, 0.4171], ["N", 0.8333, 0.6667, 0.4171], ["N", 0.8333, 0.1667, 0.4171], ["Ga", 0.0, 0.5, 0.3755], ["Ga", 0.1667, 0.8333, 0.3755], ["Ga", 0.0, 0.0, 0.3755], ["Ga", 0.1667, 0.3333, 0.3755], ["Ga", 0.3333, 0.6667, 0.3755], ["Ga", 0.3333, 0.1667, 0.3755], ["Ga", 0.5, 0.5, 0.3755], ["Ga", 0.6667, 0.8333, 0.3755], ["Ga", 0.5, 0.0, 0.3755], ["Ga", 0.6667, 0.3333, 0.3755], ["Ga", 0.8333, 0.6667, 0.3755], ["Ga", 0.8333, 0.1667, 0.3755], ["N", 0.1667, 0.6667, 0.3619], ["N", 0.3333, 1.0, 0.3619], ["N", 0.1667, 0.1667, 0.3619], ["N", 0.3333, 0.5, 0.3619], ["N", 0.5, 0.8333, 0.3619], ["N", 0.5, 0.3333, 0.3619], ["N", 0.6667, 0.6667, 0.3619], ["N", 0.8333, 1.0, 0.3619], ["N", 0.6667, 0.1667, 0.3619], ["N", 0.8333, 0.5, 0.3619], ["N", 0.0, 0.8333, 0.3619], ["N", 1.0, 0.3333, 0.3619], ["H", 0.3333, 1.0, 0.3403], ["H", 0.1667, 0.1667, 0.3403], ["H", 0.3333, 0.5, 0.3403], ["H", 0.5, 0.8333, 0.3403], ["H", 0.6667, 0.6667, 0.3403], ["H", 0.6667, 0.1667, 0.3403], ["H", 0.8333, 0.5, 0.3403], ["H", 0.0, 0.8333, 0.3403], ["H", 1.0, 0.3333, 0.3403], ["Ga", 0.0051, 0.5032, 0.9997], ["Ga", 0.1649, 0.8325, 0.0029], ["Ga", 0.9989, 0.9981, 0.0004], ["Ga", 0.1675, 0.3298, 0.9998], ["Ga", 0.3335, 0.6661, 0.0014], ["Ga", 0.3291, 0.1614, 0.9988], ["Ga", 0.5019, 0.4968, 0.9991], ["Ga", 0.6651, 0.8347, 0.0003], ["Ga", 0.4931, 0.9999, 0.9989], ["Ga", 0.6704, 0.3339, 0.9991], ["Ga", 0.8337, 0.6674, 0.0015], ["Ga", 0.8352, 0.172, 0.9987], ["N", 0.1676, 0.6663, 0.0148], ["N", 0.3309, 0.0002, 0.015], ["N", 0.165, 0.163, 0.014], ["N", 0.3356, 0.4977, 0.0128], ["N", 0.5, 0.8358, 0.013], ["N", 0.4998, 0.3281, 0.0125], ["N", 0.6648, 0.667, 0.0137], ["N", 0.8331, 0.0035, 0.0127], ["N", 0.6649, 0.1651, 0.0125], ["N", 0.8364, 0.5012, 0.0134], ["N", 0.9972, 0.8332, 0.0148], ["N", 0.0035, 0.3355, 0.0134], ["Ga", 0.1664, 0.6661, 0.0557], ["Ga", 0.3336, 0.0009, 0.0555], ["Ga", 0.1668, 0.166, 0.0551], ["Ga", 0.3337, 0.4991, 0.0547], ["Ga", 0.5002, 0.8344, 0.0548], ["Ga", 0.4997, 0.332, 0.0544], ["Ga", 0.666, 0.6665, 0.0551], ["Ga", 0.8336, 0.0011, 0.0547], ["Ga", 0.6662, 0.1663, 0.0544], ["Ga", 0.834, 0.5, 0.055], ["Ga", 0.9995, 0.8337, 0.0558], ["Ga", 0.0007, 0.3337, 0.0548], ["N", 0.0, 0.5, 0.0688], ["N", 0.1667, 0.8333, 0.0688], ["N", 0.0, 0.0, 0.0688], ["N", 0.1667, 0.3333, 0.0688], ["N", 0.3333, 0.6667, 0.0688], ["N", 0.3333, 0.1667, 0.0688], ["N", 0.5, 0.5, 0.0688], ["N", 0.6667, 0.8333, 0.0688], ["N", 0.5, 0.0, 0.0688], ["N", 0.6667, 0.3333, 0.0688], ["N", 0.8333, 0.6667, 0.0688], ["N", 0.8333, 0.1667, 0.0688], ["Ga", 0.0, 0.5, 0.1104], ["Ga", 0.1667, 0.8333, 0.1104], ["Ga", 0.0, 0.0, 0.1104], ["Ga", 0.1667, 0.3333, 0.1104], ["Ga", 0.3333, 0.6667, 0.1104], ["Ga", 0.3333, 0.1667, 0.1104], ["Ga", 0.5, 0.5, 0.1104], ["Ga", 0.6667, 0.8333, 0.1104], ["Ga", 0.5, 0.0, 0.1104], ["Ga", 0.6667, 0.3333, 0.1104], ["Ga", 0.8333, 0.6667, 0.1104], ["Ga", 0.8333, 0.1667, 0.1104], ["N", 0.1667, 0.6667, 0.124], ["N", 0.3333, 1.0, 0.124], ["N", 0.1667, 0.1667, 0.124], ["N", 0.3333, 0.5, 0.124], ["N", 0.5, 0.8333, 0.124], ["N", 0.5, 0.3333, 0.124], ["N", 0.6667, 0.6667, 0.124], ["N", 0.8333, 1.0, 0.124], ["N", 0.6667, 0.1667, 0.124], ["N", 0.8333, 0.5, 0.124], ["N", 0.0, 0.8333, 0.124], ["N", 1.0, 0.3333, 0.124], ["Ga", 0.1667, 0.6667, 0.1656], ["Ga", 0.3333, 1.0, 0.1656], ["Ga", 0.1667, 0.1667, 0.1656], ["Ga", 0.3333, 0.5, 0.1656], ["Ga", 0.5, 0.8333, 0.1656], ["Ga", 0.5, 0.3333, 0.1656], ["Ga", 0.6667, 0.6667, 0.1656], ["Ga", 0.8333, 1.0, 0.1656], ["Ga", 0.6667, 0.1667, 0.1656], ["Ga", 0.8333, 0.5, 0.1656], ["Ga", 0.0, 0.8333, 0.1656], ["Ga", 1.0, 0.3333, 0.1656], ["N", 0.0, 0.5, 0.1792], ["N", 0.1667, 0.8333, 0.1792], ["N", 0.0, 0.0, 0.1792], ["N", 0.1667, 0.3333, 0.1792], ["N", 0.3333, 0.6667, 0.1792], ["N", 0.3333, 0.1667, 0.1792], ["N", 0.5, 0.5, 0.1792], ["N", 0.6667, 0.8333, 0.1792], ["N", 0.5, 0.0, 0.1792], ["N", 0.6667, 0.3333, 0.1792], ["N", 0.8333, 0.6667, 0.1792], ["N", 0.8333, 0.1667, 0.1792], ["Ga", 0.0, 0.5, 0.2208], ["Ga", 0.1667, 0.8333, 0.2208], ["Ga", 0.0, 0.0, 0.2208], ["Ga", 0.1667, 0.3333, 0.2208], ["Ga", 0.3333, 0.6667, 0.2208], ["Ga", 0.3333, 0.1667, 0.2208], ["Ga", 0.5, 0.5, 0.2208], ["Ga", 0.6667, 0.8333, 0.2208], ["Ga", 0.5, 0.0, 0.2208], ["Ga", 0.6667, 0.3333, 0.2208], ["Ga", 0.8333, 0.6667, 0.2208], ["Ga", 0.8333, 0.1667, 0.2208], ["N", 0.1667, 0.6667, 0.2344], ["N", 0.3333, 1.0, 0.2344], ["N", 0.1667, 0.1667, 0.2344], ["N", 0.3333, 0.5, 0.2344], ["N", 0.5, 0.8333, 0.2344], ["N", 0.5, 0.3333, 0.2344], ["N", 0.6667, 0.6667, 0.2344], ["N", 0.8333, 1.0, 0.2344], ["N", 0.6667, 0.1667, 0.2344], ["N", 0.8333, 0.5, 0.2344], ["N", 0.0, 0.8333, 0.2344], ["N", 1.0, 0.3333, 0.2344], ["H", 0.3333, 1.0, 0.2561], ["H", 0.1667, 0.1667, 0.2561], ["H", 0.3333, 0.5, 0.2561], ["H", 0.5, 0.8333, 0.2561], ["H", 0.6667, 0.6667, 0.2561], ["H", 0.6667, 0.1667, 0.2561], ["H", 0.8333, 0.5, 0.2561], ["H", 0.0, 0.8333, 0.2561], ["H", 1.0, 0.3333, 0.2561], ["O", 0.2408, 0.1248, 0.8149], ["O", 0.592, 0.8279, 0.8202], ["Ta", 0.0381, 0.5795, 0.7091], ["Ta", 0.6992, 0.998, 0.6574], ["O", 0.9525, 0.673, 0.7263], ["Ta", 0.927, 0.0657, 0.8806], ["O", 0.2077, 0.7608, 0.917], ["O", 0.0662, 0.0408, 0.8621], ["O", 0.6898, 0.6448, 0.7899], ["O", 0.9661, 0.7112, 0.7833], ["O", 0.1116, 0.5596, 0.744], ["Ta", 0.5288, 0.1096, 0.7641], ["O", 0.2277, 0.2748, 0.9024], ["O", 0.9533, 0.4266, 0.6345], ["O", 0.8447, 0.405, 0.7098], ["O", 0.0254, 0.5099, 0.9601], ["O", 0.9807, 0.2906, 0.7395], ["O", 0.6749, 0.831, 0.6368], ["O", 0.7784, 0.7193, 0.8498], ["Ta", 0.8201, 0.6532, 0.7562], ["O", 0.9578, 0.5878, 0.8473], ["O", 0.5328, 0.4786, 0.9613], ["O", 0.8435, 0.5116, 0.9175], ["O", 0.0417, 0.4243, 0.912], ["O", 0.7653, 0.0001, 0.8589], ["Ta", 0.1873, 0.4149, 0.881], ["O", 0.8474, 0.2198, 0.9609], ["Ta", 0.6954, 0.852, 0.7153], ["Ta", 0.135, 0.4247, 0.7654], ["Ta", 0.6599, 0.4811, 0.9347], ["O", 0.1679, 0.2934, 0.9616], ["O", 0.5592, 0.3389, 0.9083], ["O", 0.4439, 0.9968, 0.9617], ["Ta", 0.4173, 0.8764, 0.7159], ["O", 0.3073, 0.1819, 0.6371], ["O", 0.5672, 0.007, 0.6337], ["O", 0.6784, 0.4828, 0.7454], ["Ta", 0.2547, 0.2325, 0.6721], ["Ta", 0.1203, 0.6247, 0.8297], ["O", 0.9687, 0.1309, 0.9192], ["O", 0.0575, 0.0335, 0.7581], ["O", 0.318, 0.6596, 0.9628], ["Ta", 0.6529, 0.0225, 0.8268], ["O", 0.5545, 0.2651, 0.6935], ["Ta", 0.0136, 0.3172, 0.6571], ["Ta", 0.1451, 0.158, 0.9346], ["O", 0.5875, 0.0754, 0.7259], ["O", 0.7793, 0.1965, 0.6806], ["Ta", 0.1927, 0.6011, 0.9334], ["O", 0.3011, 0.4492, 0.7546], ["Ta", 0.7072, 0.343, 0.673], ["O", 0.1674, 0.0058, 0.9169], ["O", 0.6496, 0.3037, 0.6353], ["O", 0.2997, 0.5502, 0.9094], ["Ta", 0.2509, 0.1857, 0.8505], ["Ta", 0.6868, 0.6496, 0.6559], ["Ta", 0.7967, 0.2221, 0.7269], ["O", 0.8147, 0.9627, 0.6851], ["Ta", 0.7333, 0.7753, 0.8172], ["O", 0.8633, 0.1421, 0.6339], ["Ta", 0.9341, 0.0776, 0.7729], ["O", 0.2565, 0.7097, 0.7032], ["O", 0.4076, 0.1889, 0.8648], ["O", 0.1521, 0.8289, 0.9645], ["O", 0.7898, 0.7965, 0.7412], ["O", 0.0647, 0.2503, 0.7873], ["O", 0.3573, 0.9301, 0.75], ["O", 0.4295, 0.0214, 0.9062], ["O", 0.5198, 0.0325, 0.8002], ["O", 0.6799, 0.8411, 0.9602], ["O", 0.3741, 0.4099, 0.6839], ["La", 0.17, 0.9299, 0.7833], ["O", 0.8256, 0.6802, 0.9619], ["O", 0.717, 0.3696, 0.9601], ["O", 0.1275, 0.5189, 0.799], ["O", 0.6353, 0.6894, 0.6924], ["O", 0.0092, 0.2579, 0.8696], ["O", 0.0685, 0.4408, 0.6871], ["O", 0.1697, 0.3653, 0.6337], ["O", 0.568, 0.9027, 0.6874], ["O", 0.2894, 0.1267, 0.9598], ["O", 0.7958, 0.1096, 0.8024], ["O", 0.2745, 0.157, 0.7045], ["O", 0.4307, 0.1979, 0.7646], ["O", 0.7296, 0.23, 0.9072], ["Ta", 0.2401, 0.7901, 0.6605], ["Ta", 0.2845, 0.9535, 0.939], ["O", 0.1996, 0.5667, 0.8586], ["O", 0.2151, 0.8108, 0.8224], ["O", 0.8436, 0.7244, 0.6324], ["O", 0.0659, 0.193, 0.6754], ["O", 0.89, 0.9334, 0.802], ["Ta", 0.5511, 0.1778, 0.8878], ["La", 0.9156, 0.6995, 0.8836], ["La", 0.4425, 0.3697, 0.7289], ["O", 0.7265, 0.2555, 0.7606], ["O", 0.5399, 0.5309, 0.6337], ["O", 0.7065, 0.6513, 0.9156], ["O", 0.9803, 0.977, 0.9602], ["O", 0.28, 0.3699, 0.8508], ["Ta", 0.8642, 0.3505, 0.9338], ["O", 0.5196, 0.7976, 0.7344], ["O", 0.0546, 0.6754, 0.6735], ["O", 0.8756, 0.8894, 0.9027], ["Ta", 0.8143, 0.8236, 0.9412], ["O", 0.311, 0.7031, 0.6369], ["O", 0.7419, 0.5298, 0.6729], ["O", 0.1845, 0.8718, 0.6331], ["O", 0.7966, 0.0393, 0.7411], ["O", 0.3639, 0.9477, 0.6824], ["O", 0.6162, 0.1304, 0.8544]]}, "definitions": "The barrier for holes is the channel's valence edge less the insulator's, and that for electrons is the insulator's conduction edge less the channel's. By our own rule, the glass's valence edge passes over one filled level for every 20 anions, which in oxides usually puts it 0.2 to 0.7 eV under the highest, and with nitrogen can put it further. Its conduction edge passes over up to as many empty levels that are spread over fewer than ten atoms.", "run_times": ["r²SCAN and HSE06 on the channel's crystal (4 atoms): 11 s on 16 vCPUs (Intel Xeon).", "melt, quench and vibrations of the glass with PET-MAD, 6 runs (102 atoms): 1,970 to 2,643 s each on 4 vCPUs (AMD EPYC).", "r²SCAN relaxation of the glass in the DFT code, 6 runs (102 atoms): 142 to 890 s each on 16 vCPUs (AMD EPYC, Intel Xeon).", "levels of the glass in the DFT code, once with HSE06 and twice with dielectric-dependent PBE0, 6 runs (102 atoms): 246 to 553 s each on 16 vCPUs (AMD EPYC).", "melt and quench of the insulator on the channel with PET-MAD, 10 runs (279 atoms): 1,236 to 3,667 s each on 16 vCPUs (AMD EPYC).", "r²SCAN relaxation of the stack in the DFT code, 10 runs (369 atoms): 382 to 1,884 s each on 16 vCPUs (AMD EPYC, Intel Xeon)."]}